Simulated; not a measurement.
{"material": "amorphous Ti₇₂Al₂₂Zr₆ oxide", "family": "amorphous high-κ oxides", "design": {"base": "Ti", "second": "Zr", "second_percent": 6, "third": "Al", "third_percent": 22, "fourth": null, "fourth_percent": 0, "nitrogen": 0}, "nominal_atomic_percent": {"Al": 7.61, "O": 65.4, "Ti": 24.91, "Zr": 2.08}, "method": "One cell of this glass, which learned potentials quenched from the melt and DFT then relaxed. One cell's values scatter about the glass's. Springs kept the hot anions from pairing. So fast a quench leaves more disorder than a real glass has, and the composition may really crystallise or unmix. VASP then calculated the cells in r²SCAN+rVV10 at one k-point, without spin. A cell counts as relaxed if no force is over 0.15 eV/Å. A learned potential proposes how the ions follow a strain or a field, and directions in which it slides are pinned. That can leave one cell's modulus a fifth too high. The moduli are Voigt's averages, an upper bound. Neighbours are counted within 1.32 times the cation's usual distance to its three nearest anions, and their means are over the cations. The mean bond length averages each kind of bond's median. The formation energy is from the elements' crystals and molecules, whose runs had their own cutoff and k-meshes, with no correction. The electrons' responses are plain r²SCAN's. The spectrum is of independent electrons on a finer mesh, with the empty bands raised by HSE06's shift. Tauc's line is fitted where α is 30,000 to 200,000 per cm, and no gap is given where it ends well below the cells' lowest transitions. The index is at 633 nm, from ε∞ in a finite field, with that spectrum's dispersion.", "check_against_measurements": {"summary": "Against measurements on dense films and bulk glasses of oxides and oxynitrides, this method's mean error, and its root-mean-square error in a change, were: density 1% low and 5% (45 cases); Young's modulus 18% low and 21% (29 cases); index 1% high and 3% (34 cases); dielectric constant κ 3% low and 37% (76 cases); Tauc gap 13% low and 23% (31 cases, and 1 with no value). Over amorphous materials of all sorts, they were 1% high and 2% for 50 bond lengths, and 1% high and 13% for 53 coordination numbers. No formation energy or thermal conductivity was compared.", "properties": {"density": {"bar": "met", "least_change_taken_as_resolved": "12%"}, "Young's modulus": {"bar": "missed, with an error in a change of 21% (23% among films), against a bar of 11% and 64% for predicting no change", "least_change_taken_as_resolved": "26%"}, "refractive index": {"bar": "missed, with an error in a change of 4.1% among films, against a bar of 3.5% and 19% for predicting no change", "least_change_taken_as_resolved": "7%"}, "dielectric constant κ": {"bar": "missed, with an error in a change of 37% (45% among films), against a bar of 15% and 90% for predicting no change", "least_change_taken_as_resolved": "57%"}, "Tauc gap": {"bar": "missed, with an error in a change of 23%, against a bar of 9% and 39% for predicting no change", "least_change_taken_as_resolved": "26%"}, "mean bond length": {"bar": "missed, with an error in a change of 2.7% among films, against a bar of 2% and 22% for predicting no change", "least_change_taken_as_resolved": "4%"}, "mean coordination number": {"bar": "missed, with an error in a change of 13% (15% among films), against a bar of 10% and 69% for predicting no change", "least_change_taken_as_resolved": "17%"}}}, "atoms_in_the_cell": {"Al": 8, "O": 66, "Ti": 25, "Zr": 2}, "density_g_per_cm3": 3.835, "youngs_modulus_gpa": 127.972, "mean_coordination": 5.343, "mean_bond_length_angstrom": 1.919, "formation_energy_ev_per_atom": -3.285, "static_dielectric_constant": 22.904, "refractive_index": 2.24, "tauc_gap_ev": 4.15, "bulk_modulus_gpa": 112.861, "shear_modulus_gpa": 48.807, "electronic_dielectric_constant": 4.759, "hse06_gap_between_levels_at_gamma_ev": 4.068, "failures": [], "structure_from_the_learned_potential": {"cubic_cell_side_angstrom": 10.438, "positions_angstrom": {"Al": [[9.097, 3.06, 1.418], [8.013, 9.908, 4.829], [0.005, 1.63, 9.853], [8.388, 2.493, 4.142], [6.983, 8.666, 7.899], [9.739, 6.051, 7.224], [6.672, 8.359, 0.678], [2.507, 5.085, 6.663]], "O": [[0.26, 8.362, 1.75], [4.658, 0.23, 5.871], [9.413, 0.782, 8.309], [0.748, 6.473, 0.186], [9.162, 8.713, 4.218], [7.418, 2.215, 8.283], [0.467, 0.202, 3.247], [6.142, 1.626, 0.146], [0.382, 10.414, 6.325], [8.624, 1.046, 4.98], [10.413, 6.302, 3.252], [5.599, 7.796, 1.989], [1.571, 4.832, 2.256], [2.937, 10.259, 3.579], [4.062, 2.905, 9.936], [0.914, 5.401, 7.727], [5.896, 4.422, 9.038], [1.993, 4.328, 9.985], [2.411, 3.272, 7.142], [10.065, 7.715, 6.64], [7.755, 2.144, 2.465], [5.321, 8.467, 7.117], [0.379, 2.62, 0.981], [3.503, 6.639, 6.071], [6.195, 5.877, 6.028], [2.427, 1.148, 1.276], [3.738, 5.483, 8.082], [0.574, 8.851, 8.729], [1.518, 5.329, 5.167], [4.777, 1.919, 7.575], [3.794, 6.155, 0.425], [5.24, 8.416, 10.089], [9.438, 6.468, 8.979], [2.294, 1.252, 5.758], [1.535, 8.308, 4.711], [6.718, 6.938, 8.391], [3.847, 3.244, 2.045], [6.343, 10.274, 8.499], [1.489, 1.169, 8.819], [10.339, 3.079, 8.674], [2.745, 7.543, 2.472], [8.489, 4.707, 7.727], [7.769, 3.43, 5.538], [9.268, 5.751, 5.462], [7.481, 6.469, 3.593], [0.245, 10.385, 0.288], [4.633, 8.492, 4.382], [4.34, 5.796, 3.463], [3.912, 4.026, 5.438], [4.722, 2.003, 4.266], [9.392, 3.676, 3.225], [8.737, 1.736, 0.137], [9.089, 4.45, 0.233], [7.944, 9.273, 6.505], [6.692, 10.222, 3.621], [3.938, 0.327, 9.541], [2.974, 9.394, 7.722], [6.325, 4.267, 3.599], [7.518, 9.902, 0.822], [4.933, 0.415, 2.025], [8.027, 7.29, 0.496], [1.517, 2.858, 3.664], [2.551, 9.016, 0.408], [10.28, 2.894, 6.119], [8.436, 9.072, 8.987], [6.467, 5.257, 1.012]], "Ti": [[7.502, 5.253, 4.966], [6.764, 0.714, 1.905], [5.116, 6.629, 7.222], [3.407, 7.269, 4.337], [2.113, 9.902, 9.189], [4.009, 7.868, 0.852], [3.859, 2.226, 5.985], [9.746, 9.456, 7.391], [6.082, 6.012, 2.564], [8.745, 3.024, 7.194], [3.74, 4.738, 9.744], [0.334, 4.828, 9.452], [1.11, 2.031, 7.098], [1.961, 2.966, 1.973], [0.572, 4.518, 3.903], [4.715, 10.359, 4.033], [4.567, 3.815, 3.696], [4.117, 1.367, 0.568], [7.88, 0.593, 9.402], [1.22, 6.679, 1.924], [5.747, 2.649, 8.986], [1.444, 10.225, 4.695], [1.266, 9.996, 1.723], [4.629, 10.209, 7.681], [10.221, 7.468, 4.748]], "Zr": [[7.61, 5.565, 9.754], [9.858, 8.102, 10.298]]}}, "structure_relaxed_by_dft": {"cubic_cell_side_angstrom": 10.47, "positions_angstrom": {"Al": [[9.133, 3.068, 1.413], [8.041, 9.945, 4.852], [10.465, 1.632, 9.877], [8.432, 2.508, 4.148], [6.998, 8.694, 7.92], [9.776, 6.083, 7.262], [6.688, 8.382, 0.721], [2.527, 5.069, 6.678]], "O": [[0.276, 8.408, 1.754], [4.656, 0.221, 5.889], [9.453, 0.762, 8.364], [0.711, 6.475, 0.217], [9.179, 8.739, 4.235], [7.459, 2.213, 8.294], [0.476, 0.215, 3.269], [6.182, 1.626, 0.127], [0.384, 10.441, 6.347], [8.651, 1.052, 4.979], [10.456, 6.317, 3.293], [5.608, 7.798, 2.012], [1.581, 4.861, 2.245], [2.951, 10.269, 3.587], [4.089, 2.916, 9.949], [0.914, 5.409, 7.768], [5.939, 4.423, 9.062], [1.999, 4.337, 10.022], [2.421, 3.256, 7.156], [10.126, 7.746, 6.676], [7.789, 2.164, 2.471], [5.314, 8.497, 7.17], [0.386, 2.633, 0.963], [3.502, 6.65, 6.084], [6.208, 5.921, 6.032], [2.45, 1.156, 1.272], [3.758, 5.463, 8.086], [0.572, 8.897, 8.783], [1.518, 5.289, 5.196], [4.803, 1.911, 7.588], [3.813, 6.2, 0.365], [5.258, 8.474, 10.162], [9.468, 6.491, 9.012], [2.292, 1.258, 5.752], [1.53, 8.328, 4.718], [6.725, 6.964, 8.411], [3.876, 3.242, 2.02], [6.37, 10.314, 8.518], [1.479, 1.174, 8.85], [10.349, 3.087, 8.702], [2.761, 7.542, 2.481], [8.508, 4.742, 7.753], [7.834, 3.467, 5.54], [9.27, 5.824, 5.513], [7.521, 6.457, 3.588], [0.239, 10.444, 0.305], [4.663, 8.505, 4.4], [4.342, 5.802, 3.483], [3.93, 4.037, 5.467], [4.704, 2.006, 4.279], [9.461, 3.668, 3.226], [8.762, 1.74, 0.137], [9.106, 4.463, 0.227], [7.963, 9.303, 6.526], [6.711, 10.251, 3.642], [3.955, 0.336, 9.581], [2.965, 9.473, 7.731], [6.324, 4.268, 3.627], [7.528, 9.933, 0.828], [4.967, 0.44, 2.042], [8.045, 7.325, 0.487], [1.582, 2.882, 3.645], [2.548, 9.049, 0.417], [10.307, 2.876, 6.153], [8.457, 9.091, 9.005], [6.475, 5.286, 1.013]], "Ti": [[7.528, 5.281, 4.993], [6.798, 0.722, 1.925], [5.117, 6.658, 7.233], [3.423, 7.291, 4.342], [2.13, 9.951, 9.226], [4.012, 7.905, 0.861], [3.862, 2.226, 5.998], [9.785, 9.478, 7.428], [6.096, 6.012, 2.581], [8.774, 3.057, 7.239], [3.746, 4.748, 9.763], [0.332, 4.835, 9.494], [1.107, 2.013, 7.106], [1.984, 3.007, 1.939], [0.606, 4.52, 3.886], [4.731, 10.382, 4.052], [4.564, 3.823, 3.71], [4.142, 1.391, 0.583], [7.899, 0.584, 9.441], [1.204, 6.722, 1.948], [5.775, 2.651, 9.009], [1.453, 10.25, 4.713], [1.262, 10.054, 1.73], [4.644, 10.259, 7.71], [10.246, 7.499, 4.779]], "Zr": [[7.622, 5.586, 9.776], [9.878, 8.12, 10.335]]}}, "run_times": ["melt and quench on the learned potential PET-MAD-S 1.6 (with VASP's single points, to correct its pressure), 6 runs (99 to 104 atoms): 9,390 to 10,604 s each on 4 vCPUs (AMD EPYC).", "r²SCAN+rVV10 relaxation in VASP, 6 runs (99 to 104 atoms): 295 to 2,698 s each on 16 vCPUs (AMD EPYC, Intel Xeon).", "r²SCAN response to a field in VASP, 4 runs (101 to 104 atoms): 1,809 to 2,484 s each on 16 vCPUs (AMD EPYC).", "r²SCAN+rVV10 force constants in VASP, 4 runs (101 to 104 atoms): 826 to 5,542 s each on 16 vCPUs (AMD EPYC).", "r²SCAN+rVV10 elastic constants in VASP, 6 runs (99 to 104 atoms): 1,132 to 4,768 s each on 16 vCPUs (AMD EPYC, Intel Xeon).", "HSE06 levels in VASP, 4 runs (101 to 104 atoms): 165 to 607 s each on 16 vCPUs (AMD EPYC, Intel Xeon).", "r²SCAN optical spectrum in VASP, 4 runs (101 to 104 atoms): 522 to 1,283 s each on 16 vCPUs (AMD EPYC, Intel Xeon)."]}